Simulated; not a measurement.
{"formula": "MgSiAsP", "space_group": "I2_12_12_1", "property": "self-trapping of a carrier as a small polaron", "of": {"carrier": "electron"}, "method": {"name": "r²SCAN supercell at one k-point, searched from several distortions in PBEsol, with the carrier's self-interaction avoided by taking its energy from an orbital of the distorted, neutral cell and its forces from a run with a twentieth of it", "program": "VASP 6.6.1, with our DFT code for the permittivities", "known_error": "In 34 cases in oxides and halides, of which only three were free holes, it agreed with measurement on whether a carrier traps itself."}, "notes": ["A starting distortion around a single atom was calculated for Si, and for no other element.", "The remaining notes are on the crystal's structure and ground state.", "The gap in r²SCAN is typically 20 to 30% too narrow, by our tests."], "values": {"trapping_energy_eV": 0.0}, "structure": {"cell": {"a": 5.78, "b": 5.853, "c": 10.44}, "sites": [["Mg", "4c", 0, 0.25, 0.1172], ["Si", "4c", 0, 0.25, 0.621], ["As", "4a", 0.2838, 0, 0.25], ["P", "4b", 0.25, 0.5452, 0]], "relaxed_in": "r²SCAN", "starting_structure": "a calculated one, made by putting other elements into a structure from the Materials Project or the Crystallography Open Database and relaxing it with the learned potential PET-OMat"}, "ground_state": {"method": "r²SCAN", "program": "our DFT code", "energy_above_hull_meV_per_atom": 5, "magnetic_order": "none"}, "notes_on_the_results": {"notes": ["The supercell has 48 atoms, and its images lie 10.6 Å apart. In that cell, at one mean-value k-point, away from Γ, VASP relaxed two starting distortions with PBEsol, in which none bound the electron, and then the likeliest of them with r²SCAN. In r²SCAN, at that k-point, the undistorted cell's lowest empty orbital is 38% on Si, 26% on As, 19% on Mg and 16% on P, counting only what lies within spheres about the atoms, which would miss much of it if it is s-like.", "No self-trapped electron was found. From the likeliest starting structure it spread too far to count as localised in both functionals, even when the forces that it exerts on the atoms were artificially increased. So the trapping energy is given as 0. A large polaron, wider than the cell, isn't ruled out."]}, "run_times": {"this_property": ["Our DFT code, r²SCAN single point (8 atoms, 72 k-points): 10 s on 4 vCPUs (AMD EPYC).", "Our DFT code, r²SCAN DFPT Γ-point phonons, permittivity and Born charges with their ground state (8 atoms, 96 k-points, further k-points of its own for the field's response): 31 s on 16 vCPUs (AMD EPYC)."]}}